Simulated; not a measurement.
{"formula": "KAgPd2F8", "space_group": "P2/m", "property": "relaxed structure and formation energy", "method": {"name": "r²SCAN", "program": "dft", "known_error": "On oxides and halides in our tests, it missed measured formation enthalpies by 0.07 eV per atom and volumes by 1% on average. Its competing phases and elements may have used any of our builds. Put on one zero, their energies agreed within 0.13 meV per atom in nine of ten, but about one magnetic run in fifty ended in another state."}, "notes": ["The hull is built from a list of measured and predicted phases of these elements, in the same method. Most of those were relaxed by a learned potential and then loosely by DFT, which in a few left the potential's cell as it was.", "In our tests the cohesive energies of 22 transition metals missed by 0.4 eV per atom on average, and a compound carries its elements' errors in proportion.", "A label such as F1 counts that element's sites, in the structure's order.", "The formation energy is relative to bcc K, fcc Ag, fcc Pd (ferromagnetic in r²SCAN, unlike the real metal; the moments lower that metal by about 10 meV per Pd atom) and F₂ molecules.", "Our list of phases has no other structure of this formula, so none was compared.", "Its gap is called direct or indirect in the zone of the magnetic cell, which is twice as large as the crystal's primitive cell and folds its bands.", "r²SCAN can choose the wrong magnetic order, or give one to a crystal that really has none."], "caution": "Some of these results are doubtful; see the notes after them.", "values": {"formation_energy_eV_per_atom": -1.703, "energy_above_hull_meV_per_atom": 64, "cohesive_energy_eV_per_atom": 3.28, "band_gap_eV": 0.8, "gap_is_direct": false, "least_direct_gap_eV": 0.84, "density_g_per_cm3": 4.55, "volume_Å3_per_atom": 15.56, "magnetic_order": "antiferromagnetic", "kind_of_order_is_decided_in_this_method": true, "net_moment_μB_per_formula_unit": 0.0, "dimensions_of_bonding": 3, "is_polar": false, "nearest_neighbours_Å": {"Pd–F": 1.93, "Ag–F": 2.35, "K–F": 2.5}, "neighbours": {"K": "6 F (4 at 2.50 and 2 at 2.56 Å) [KF₆ octahedron]", "Ag": "6 F (4 at 2.35 and 2 at 2.48 Å) [AgF₆ octahedron, angles 85 to 95°]", "Pd": "6 F (2 at 1.93, 2 at 2.10 and 2 at 2.11 Å) [PdF₆ octahedron, angles 71 to 107°]", "F1": "2 Pd at 2.11 Å (109° apart) and 1 K at 2.56 Å", "F2": "2 Pd at 2.10 Å (104° apart) and 1 Ag at 2.48 Å", "F3": "1 Pd at 1.93 Å, 1 Ag at 2.35 Å and 1 K at 2.50 Å"}, "shortest_distances_of_other_pairs_Å": {"Pd–Pd": 3.32, "K–Ag": 3.38}, "lowest_mixture_of_other_formulas": [{"formula": "Ag2PdF6", "space_group": "P4_2/mnm", "share_of_atoms": 0.375, "formation_energy_eV_per_atom": -1.435, "structure_is_from": "OQMD"}, {"formula": "K2PdF6", "space_group": "P-3m1", "share_of_atoms": 0.375, "formation_energy_eV_per_atom": -2.335, "structure_is_from": "the Materials Project"}, {"formula": "PdF2", "space_group": "Pa-3", "share_of_atoms": 0.25, "formation_energy_eV_per_atom": -1.412, "structure_is_from": "the Materials Project"}], "energy_above_that_mixture_meV_per_atom": 64}, "structure": {"cell": {"a": 5.215, "b": 6.766, "c": 5.295, "beta": 91.63}, "sites": [["K", "1a", 0, 0, 0], ["Ag", "1b", 0, 0.5, 0], ["Pd", "2l", 0.5, 0.2549, 0.5], ["F", "2m", 0.3232, 0, 0.6457], ["F", "2n", 0.3143, 0.5, 0.6573], ["F", "4o", 0.253, 0.2665, 0.2207]], "relaxed_in": "r²SCAN", "before_relaxation": {"source": "a calculated one from the Alexandria database", "space_group": "P2/m", "cell": {"a": 5.23, "b": 6.943, "c": 5.395, "beta": 91.91}, "sites": [["K", "1a", 0, 0, 0], ["Ag", "1b", 0, 0.5, 0], ["Pd", "2l", 0.5, 0.2552, 0.5], ["F", "2m", 0.3336, 0, 0.6452], ["F", "2n", 0.3208, 0.5, 0.6592], ["F", "4o", 0.2422, 0.2664, 0.2251]]}}, "notes_on_the_results": {"notes": ["DFT reaches this structure both by itself and after a learned potential has taken the relaxation's first steps. No distortion of lower symmetry was looked for, except any that an order of spins or orbitals brings, so the crystal may be unstable against one.", "Through its 6 F, Ag shares corners with 8 Pd. Through its 6 F, Pd shares edges with 2 Pd, and corners with 4 Ag. That count leaves out K.", "The PdF₂ in the mixture lies 2 meV per atom below its usual form, which is in space group P4_2/mnm (COD 2310524).", "Without a U, the gap in r²SCAN of a compound with moments on an open d shell can be several times too narrow."]}, "run_times": {"relaxation_and_ground_state": ["The learned potential PET-MAD, first guess at the structure, which DFT may not use (12 atoms): 11 s on 4 vCPUs (Intel Xeon).", "r²SCAN single point, 8 runs (12 atoms): from 12 s (60 k-points, spin-polarised) to 39 s (96 k-points, spin-polarised, light settings) on 4 vCPUs (Intel Xeon), summing to 3.1 min.", "r²SCAN single point, 18 runs (spin-polarised): from 7 s (24 atoms, 48 k-points, light settings) to 24 s (24 atoms, 60 k-points, light settings) on 16 vCPUs, summing to 4.6 min.", "r²SCAN relaxation, 9 runs (spin-polarised): from 12 s (12 atoms, 54 k-points, 6 steps) to 92 s (24 atoms, 48 k-points, 7 steps) on 16 vCPUs, summing to 6.0 min.", "r²SCAN single point with band energies, 2 runs (24 atoms, 108 k-points, spin-polarised): 1.8 min (bands at 19 k-points) and 2.0 min (bands at 127 k-points) on 16 vCPUs (Intel Xeon).", "Together these used 4.1 vCPU-hours."]}}